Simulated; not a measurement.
{"formula": "BP", "space_group": "F-43m", "property": "a dopant's or impurity's charge states, levels and formation energy", "of": {"defect": "interstitial Pd"}, "series": ["Guests between the atoms in BP (F-43m)", "Pd between the atoms in different crystals"], "results": {"r²SCAN": {"method": {"name": "r²SCAN supercell at one k-point, searched from several starting structures in PBEsol, corrected for its size, and set against HSE06's band edges, with the energies of the states that are stable or nearly so from a larger supercell of 128 atoms at four k-points", "program": "VASP 6.6.1 for the supercells and the alignment of the band edges, and our DFT code for the host's permittivities, gap in HSE06 and competing phases, with our own scripts for the search, the relaxations and the size correction", "known_error": "As it's run here, against 10 measured levels of interstitials (all in Si or Ge), this method was 0.08 eV off on average, or 7% of the gap (18% at worst), where guessing mid-gap is 27% off. Any that it didn't find in the gap (2) count as at its edge. That passed our mark. As it's run here, against 33 measured levels of 4d and 5d metals on a site (21 in Si or Ge), this method was 0.18 eV off on average, or 14% of the gap (35% at worst), and mostly too high, where guessing mid-gap is 26% off. Any that it didn't find in the gap (5) count as at its edge. That passed our mark. The tests of the method as it's run here weren't blind: the calculation, and our rules for which values count, were refined after results on those cases had been seen, though nothing was fitted to them. Formation energies were checked only for 8 interstitial 3d metals in Si, and were 0.43 eV (16%) from measured ones on average, and mostly too low.", "formation_energies": "They are VASP's, all lowered by 0.08 eV, which is our DFT code's difference from it on single points at a charge of 0, each with its own elements. That is because VASP's PAW files here are lighter."}, "values": {"host_band_gap_in_HSE06_eV": 1.96, "stable_charges": [1, 0], "further_charges_may_be_stable": true, "transition_levels": [{"charges": "+1/0", "above_valence_band_eV": 0.38, "below_conduction_band_eV": 1.59}], "formation_energy_with_fermi_level_at_valence_band_top_eV": {"+2": 5.85, "+1": 5.79, "0": 6.17}, "formation_energy_with_fermi_level_in_mid_gap_eV": 6.17, "growth_for_these_energies": {"favours_the_defect": "most", "chemical_potentials_from_elements_at_0_K_eV": {"Pd": -0.45}, "in_equilibrium_with": ["solid B₆P from the Materials Project", "solid Pd₃P from the Materials Project"]}, "unpaired_electrons": {"+1": 1, "0": 0}}, "bader_charges": {"method": "Bader's partition of r²SCAN's density in our DFT code, on VASP's structures and spins, in units of e. They are usually much smaller than formal charges.", "by_the_cell's_charge": {"+1": {"guest": -0.15, "nearest_neighbours": [{"element": "B", "count": 4, "mean_charge": 0.47, "in_the_perfect_crystal": 0.67}, {"element": "P", "count": 3, "mean_charge": -0.6, "in_the_perfect_crystal": -0.67}]}, "0": {"guest": -0.15, "nearest_neighbours": [{"element": "B", "count": 4, "mean_charge": 0.52, "in_the_perfect_crystal": 0.67}, {"element": "P", "count": 5, "mean_charge": -0.64, "in_the_perfect_crystal": -0.67}]}}}, "second_code": {"method": "Our DFT code repeated the stable states in r²SCAN as single points on VASP's structures and spins, with its own PAW files and its own energies of the elements. It then searched each for a lower electronic state, with the spin free and the atoms held. The structures, the band edges, any change in a larger supercell and any hydrogen-like estimate are taken from the first calculation, so those aren't checked.", "levels_above_valence_band": {"(+1/0)": {"VASP_eV": 0.38, "dft_eV": 0.34, "difference_as_percent_of_the_gap": -1.6}}, "formation_energy_from_the_elements_in_mid_gap": {"VASP_eV": 5.81, "dft_eV": 5.72, "difference_as_percent": -1.4}, "search_by_charge": {"+1": "It found no state more than 0.05 eV lower.", "0": "It found no state more than 0.05 eV lower."}}, "g0w0": {"method": "Our DFT code ran G₀W₀ from r²SCAN, without spin–orbit coupling, on the host's own cell, with a k-mesh of 5×5×5, and on the defect's closed shells, with the supercell's 54 sites and one k-point. A closed shell's quasiparticle gives the level with the atoms held, and our own code corrects that for the cell's size, taking its charge as a point. VASP's energy of the relaxation that follows is added where an electron leaves, and subtracted where one arrives. A level that takes several electrons at once is the mean of its steps. These levels weren't converged in the cell's size or checked against measurements, and a d or f level can depend strongly on the functional from which G₀W₀ starts.", "host's_gap_eV": 2.15, "levels": {"(+1/0)": {"r²SCAN's_level_as_percent_of_HSE06's_gap": 19, "G₀W₀'s_level_above_its_valence_band_eV": 0.22, "as_percent_of_its_gap": 10, "steps": [{"from_charge": 0, "to_charge": 1, "G₀W₀'s_level_with_the_atoms_held_eV": 0.0, "r²SCAN's_relaxation_energy_eV": 0.27, "change_in_a_larger_supercell_eV": -0.05}]}}}}, "HSE06": {"method": {"name": "HSE06 supercell at one k-point, with the atoms relaxed from where r²SCAN left them after a search in PBEsol, and corrected for its size, with r²SCAN's changes of energy in a larger supercell of 128 atoms at four k-points", "program": "Our DFT code, after the semilocal runs in VASP 6.6.1, with our own scripts for the search, the relaxations and the size correction", "known_error": "As it's run here, against 9 measured levels of interstitials (all in Si or Ge), this method was 0.13 eV off on average, or 12% of the gap (28% at worst), where guessing mid-gap is 26% off. Any that it didn't find in the gap (2) count as at its edge. That missed our pass mark, since it lacked over a fifth of the levels. It gave no value for 1 more. As it's run here, against 33 measured levels of 4d and 5d metals on a site (21 in Si or Ge), this method was 0.12 eV off on average, or 10% of the gap (32% at worst), and mostly too high, where guessing mid-gap is 26% off. Any that it didn't find in the gap (6) count as at its edge. That passed our mark. The tests of the method as it's run here weren't blind: the calculation, and our rules for which values count, were refined after results on those cases had been seen, though nothing was fitted to them."}, "values": {"host_band_gap_eV": 1.96, "stable_charges": [1, 0], "further_charges_may_be_stable": true, "transition_levels": [{"charges": "+1/0", "above_valence_band_eV": 0.17, "below_conduction_band_eV": 1.79}], "capture_of_a_carrier": {"check_of_the_relaxation_energy": {"method": "r²SCAN in VASP, on its own structures, corrected for each cell's size", "in_the_first_supercell_at_one_k_point_eV": 0.42, "in_128_atoms_with_four_k_points_eV": 0.17, "note": "If the defect's level is nearly degenerate, those four can hide a real Jahn–Teller distortion, and that cell's value may itself be too low."}, "doubt": "In r²SCAN a larger supercell with four k-points makes the relaxation energy 60% lower. If the defect's level is nearly degenerate, those four can hide a real Jahn–Teller distortion, and that cell's value may itself be too low. Neither cell's value is known to be right. This capture's own is the first cell's, so it and the distance, Huang–Rhys factor, barrier and emission that go with it can't be trusted. The zero-phonon line doesn't depend on it.", "charge_before": 1, "captures": "electron", "zero_phonon_line_eV": 1.79, "relaxation_energy_eV": 0.46, "mean_phonon_energy_meV": 38, "huang_rhys_factor": null, "classical_barrier_to_nonradiative_capture_eV": null, "emission_peak_if_radiative_eV": null, "emission_width_at_300_K_eV": null}}}, "DD-RSH-CAM": {"method": {"name": "DD-RSH-CAM supercell at one k-point, with the atoms relaxed from where r²SCAN left them after a search in PBEsol, and corrected for its size, with r²SCAN's changes of energy in a larger supercell of 128 atoms at four k-points", "program": "Our DFT code, after the semilocal runs in VASP 6.6.1, with our own scripts for the search, the relaxations and the size correction", "known_error": "As it's run here, against 9 measured levels of interstitials (all in Si or Ge), this method was 0.23 eV off on average, or 20% of the gap (54% at worst), and mostly too high, where guessing mid-gap is 26% off. Any that it didn't find in the gap (2) count as at its edge. That missed our pass mark, since it lacked over a fifth of the levels. It gave no value for 1 more. As it's run here, against 31 measured levels of 4d and 5d metals on a site (21 in Si or Ge), this method was 0.17 eV off on average, or 13% of the gap (32% at worst), and mostly too high, where guessing mid-gap is 25% off. Any that it didn't find in the gap (6) count as at its edge. That passed our mark. It gave no value for 2 more. The tests of the method as it's run here weren't blind: the calculation, and our rules for which values count, were refined after results on those cases had been seen, though nothing was fitted to them."}, "values": {"host_band_gap_eV": 1.95, "stable_charges": [1, 0], "further_charges_may_be_stable": true, "transition_levels": [{"charges": "+1/0", "above_valence_band_eV": 0.2, "below_conduction_band_eV": 1.75}], "capture_of_a_carrier": {"check_of_the_relaxation_energy": {"method": "r²SCAN in VASP, on its own structures, corrected for each cell's size", "in_the_first_supercell_at_one_k_point_eV": 0.42, "in_128_atoms_with_four_k_points_eV": 0.17, "note": "If the defect's level is nearly degenerate, those four can hide a real Jahn–Teller distortion, and that cell's value may itself be too low."}, "doubt": "In r²SCAN a larger supercell with four k-points makes the relaxation energy 60% lower. If the defect's level is nearly degenerate, those four can hide a real Jahn–Teller distortion, and that cell's value may itself be too low. Neither cell's value is known to be right. This capture's own is the first cell's, so it and the distance, Huang–Rhys factor, barrier and emission that go with it can't be trusted. The zero-phonon line doesn't depend on it.", "charge_before": 1, "captures": "electron", "zero_phonon_line_eV": 1.75, "relaxation_energy_eV": 0.47, "mean_phonon_energy_meV": 38, "huang_rhys_factor": null, "classical_barrier_to_nonradiative_capture_eV": null, "emission_peak_if_radiative_eV": null, "emission_width_at_300_K_eV": null}}}}, "formation_energy_from_the_elements_in_mid_gap": {"about": "The guest comes from its element at 0 K, and any atom that it replaces returns to its own, so no compound limits their chemical potentials. The Fermi level is in the middle of HSE06's gap, and each method has its own lowest charge there. The elements have r²SCAN's structures and magnetic orders in each method, but for weak moments and moves worth under 0.05 eV, and any change that r²SCAN found in a larger supercell is added in each. Unless it's noted otherwise, the r²SCAN and rev-vdW-DF2 values are VASP's, shifted by our DFT code's difference from it on single points in r²SCAN. The HSE06 value comes from the same code and supercells as its levels, with no dispersion forces. The rev-vdW-DF2 value comes from single points in VASP on r²SCAN's structures and spins, at each charge within 0.5 eV of the lowest in r²SCAN. HSE06's and rev-vdW-DF2's formation energies haven't been checked against measurements. HSE06's value rests on elemental Pd, and a hybrid is poorly suited to a metal with partly filled d bands.", "r²SCAN": {"program": "VASP, shifted towards our DFT code", "charge": 0, "energy_eV": 5.72}, "HSE06": {"program": "our DFT code", "charge": 0, "energy_eV": 5.35, "by_charge_with_fermi_level_at_valence_band_top_eV": {"+1": 5.18, "0": 5.35}}, "rev-vdW-DF2": {"program": "VASP, shifted towards our DFT code", "charge": 0, "energy_eV": 5.59}, "agreement": {"on_the_sign": "they agree", "spread_eV": 0.37, "spread_as_percent_of_the_mean_size": 7}}, "explaining_quantities": {"about": "These are for the first supercell, and the charges that came out stable, except those whose energy is only an estimate. Each functional relaxes from the last one's structure, and stops once it's predicted to gain under 8 meV more (16 in r²SCAN, after its first step), so distances may be a few hundredths of an Å off its own minimum, or still the last one's. One k-point can split bonds that should be equal, by as much as 6% for a soft centre in a narrow gap, and so a splitting of that size doesn't show a real distortion. A guest's move off its site may be false too. Orbitals are Kohn–Sham ones at the supercell's one k-point, which misses the band edges, and count from that functional's own valence-band top with no correction for the cell's charge, so they aren't transition levels. The nearest atoms needn't all be bonded.", "host_band_edges_on_r²SCAN's_structure_with_the_mean_potentials_aligned": {"r²SCAN": {"valence_band_top_eV": 0.0, "conduction_band_bottom_eV": 1.44}, "HSE06": {"valence_band_top_eV": -0.38, "conduction_band_bottom_eV": 1.58}}, "host_static_permittivity_in_r²SCAN_principal_values": [8.8, 8.8, 8.8], "r²SCAN": {"moments_and_shares": "within VASP's atomic spheres", "by_charge": {"+1": {"no_atom_moved_in_this_functional": true, "nearest_atoms_Å": {"B": [2.0, 2.1, 2.17, 2.32], "P": [2.19, 2.29, 2.38, 2.48]}, "largest_move_of_a_host_atom_Å": 0.42, "the_cell's_moment_μB": 1, "moment_on_the_guest_μB": 0.13, "highest_filled_orbital": {"eV": 0.25, "percent_on_the_guest": 18}, "lowest_empty_orbital": {"eV": 0.64, "percent_on_the_guest": 22}}, "0": {"no_atom_moved_in_this_functional": true, "nearest_atoms_Å": {"B": [2.06, 2.07, 2.15, 2.19], "P": [2.25, 2.35, 2.38, 2.4, 2.42, 2.54]}, "largest_move_of_a_host_atom_Å": 0.22, "the_cell's_moment_μB": 0, "highest_filled_orbital": {"eV": 0.01, "percent_on_the_guest": 28}, "lowest_empty_orbital": {"eV": 2.01, "percent_on_the_guest": 6}}}}, "HSE06": {"moments_and_shares": "Hirshfeld's and Voronoi's, in our DFT code", "by_charge": {"+1": {"nearest_atoms_Å": {"B": [1.99, 2.1, 2.18, 2.34], "P": [2.17, 2.28, 2.4, 2.48]}, "largest_move_of_a_host_atom_Å": 0.43, "the_cell's_moment_μB": 1, "moment_on_the_guest_μB": 0.15, "highest_filled_orbital": {"eV": 0.22, "percent_on_the_guest": 10}, "lowest_empty_orbital": {"eV": 1.07, "percent_on_the_guest": 13}}, "0": {"nearest_atoms_Å": {"B": [2.05, 2.06, 2.15, 2.19], "P": [2.24, 2.35, 2.37, 2.41, 2.42, 2.53]}, "largest_move_of_a_host_atom_Å": 0.21, "the_cell's_moment_μB": 0, "highest_filled_orbital": {"eV": -0.08, "percent_on_the_guest": 16}, "lowest_empty_orbital": {"eV": 2.56, "percent_on_the_guest": 1}}}}, "DD-RSH-CAM": {"moments_and_shares": "Hirshfeld's and Voronoi's, in our DFT code", "by_charge": {"+1": {"nearest_atoms_Å": {"B": [1.99, 2.09, 2.18, 2.34], "P": [2.17, 2.28, 2.4, 2.48]}, "largest_move_of_a_host_atom_Å": 0.42, "the_cell's_moment_μB": 1, "moment_on_the_guest_μB": 0.15, "highest_filled_orbital": {"eV": 0.21, "percent_on_the_guest": 9}, "lowest_empty_orbital": {"eV": 1.17, "percent_on_the_guest": 12}}, "0": {"nearest_atoms_Å": {"B": [2.05, 2.06, 2.15, 2.19], "P": [2.25, 2.35, 2.38, 2.41, 2.42, 2.53]}, "largest_move_of_a_host_atom_Å": 0.2, "the_cell's_moment_μB": 0, "highest_filled_orbital": {"eV": -0.13, "percent_on_the_guest": 14}, "lowest_empty_orbital": {"eV": 2.54, "percent_on_the_guest": 1}}}}}, "structure": {"host": {"relaxed_in": "r²SCAN", "relaxed_by": "our DFT code", "cell": {"a": 4.536}, "sites": [["B", "4a", 0, 0, 0], ["P", "4c", 0.25, 0.25, 0.25]], "starting_structure": "a measured one from the Crystallography Open Database"}, "defect_in_r²SCAN": {"supercell_vectors_Å": [[-6.804, 0.0, 6.804], [0.0, 6.804, 6.804], [-6.804, 6.804, 0.0]], "the_16_nearest_atoms_from_the_guest_by_charge_Å": {"+1": [["B", -1.19, 0.65, -1.48], ["B", 1.48, 0.83, 1.22], ["B", -0.95, -1.57, 1.15], ["P", 0.33, 2.17, 0.1], ["P", -2.25, -0.38, -0.07], ["B", 1.34, -1.49, -1.18], ["P", 0.22, -0.35, 2.35], ["P", 0.17, -0.37, -2.45], ["P", 2.54, -0.34, -0.03], ["P", 0.19, -2.67, -0.04], ["B", -0.96, 3.1, 1.12], ["B", -3.24, 0.81, 1.09], ["P", -2.07, 1.91, 2.21], ["B", 1.35, 3.09, -1.21], ["B", -0.94, 0.8, 3.38], ["P", -2.11, 1.99, -2.34]], "0": [["B", -1.23, 1.31, -1.01], ["B", 1.31, -1.26, -1.0], ["B", -1.12, -1.18, 1.41], ["B", 1.21, 1.18, 1.39], ["P", 0.04, 0.02, -2.25], ["P", -2.35, 0.06, 0.17], ["P", 0.08, -2.37, 0.18], ["P", 0.0, 2.4, 0.16], ["P", 2.41, -0.02, 0.17], ["P", 0.04, 0.0, 2.54], ["B", -1.11, -1.13, -3.26], ["B", 1.19, 1.16, -3.26], ["B", -3.38, -1.12, -0.96], ["B", -1.09, -3.41, -0.96], ["B", 1.17, 3.43, -0.96], ["B", 3.45, 1.15, -0.96]]}}}, "notes": {"on all the methods": ["Charges from +4 to 0 were calculated, in a supercell of 54 atoms whose images lie 9.6 Å apart. There, at one mean-value k-point, away from Γ, VASP relaxed 98 defect structures with PBEsol, and then, with r²SCAN, the best at each charge that the defect held. A relaxation stops, often at its first step in the second functional, once it is predicted to gain under 4 meV more in the first or 8 meV in the second (16 after its first step), and that gain is counted. One that runs out of steps may have up to 50 meV left. The size correction (after Kumagai and Oba) uses a static permittivity of 8.8. Of the structures in PBEsol, 72 began from random places, at charges of +2, +1 and 0. An earlier best structure at each such charge was also relaxed further in PBEsol, towards a tolerance of 0.2 meV. Where PBEsol left other forms near the best there, the lowest few were relaxed in r²SCAN too. That stage found no clearly lower state that is counted.", "Only its likeliest places and some random ones were calculated, so a lower one may have been missed.", "A guest that takes a host atom's site, and leaves that atom between the others, can count as this defect too, but the search often misses such forms. The values aren't compared with those of the two as separate defects, which may cost less.", "Only the nearest neighbours are listed, so longer bonds may be left out.", "Every value leaves out spin–orbit coupling, which in r²SCAN hardly changes the host's gap.", "The host was relaxed with its symmetry kept. On a coarser k-mesh that both codes took, VASP's gap with the supercell's PAW files differs from our DFT code's in HSE06 by −0.009 eV (−0.5%), and in DD-RSH-CAM by +0.012 eV (+0.6%).", "DD-RSH-CAM's share of exact exchange comes from the electronic permittivity in r²SCAN, and wasn't made self-consistent. Fitted to the screening in the random-phase approximation on r²SCAN's bands, its inverse range is 1.42 Å⁻¹.", "The search can still miss a lower structure. In 91 settled defects of a random sample, twelve further random starting structures at each charge that they held lowered the least energy at some Fermi level by over 0.1 eV in 11, in r²SCAN's first supercell. The median of those falls was 0.4 eV (17% of the gap), and the largest 1.9 eV. Counting unstable charges too, 27 of 424 states fell by over 0.1 eV. This record's search had one more round than was tested there, and how often that still misses a structure wasn't measured.", "To scale any error here, 0.1 eV is 5.1% of this crystal's gap in HSE06. The tests and other runs of ours that the methods' notes cite mostly used earlier builds of the programs."], "on r²SCAN": ["Aligned by the mean electrostatic potential, HSE06's valence-band top lies 0.38 eV below r²SCAN's, and its conduction-band bottom 0.14 eV above r²SCAN's, whose gap is 1.44 eV with the supercell's settings. Unless it is said below, a deep level stays put while those edges move, so its depth changes by that edge's shift.", "With r²SCAN, VASP also relaxed the states that are stable or nearly so in a larger supercell, of 128 atoms whose images lie 12.8 Å apart, and corrected them likewise. That changed their energies by +0.18 eV at +2, −0.06 eV at +1 and −0.11 eV at 0. In that cell they and the perfect crystal were last relaxed with four k-points in place of one, which by itself changed their energies by up to 0.19 eV. The results include those changes, while the structures and the relaxation that follows a capture are the first cell's. Any other charge takes the change of the nearest one that was repeated. Counting from the valence-band top, the first cell alone gave (+2/+1) at 0.19 eV; (+1/0) at 0.42 eV. A still larger cell might move the formation energy by up to as much again, either way.", "At a charge of +1, with one unpaired electron and 49% of the atoms' spin on one Pd, one B and one P, it has 4 B at 2.00 to 2.32 Å and 3 P at 2.19 to 2.38 Å. At a charge of 0, it has 4 B at 2.06 to 2.19 Å and 5 P at 2.25 to 2.42 Å.", "From its element at 0 K, whatever else that would form, it costs 0.45 eV less.", "The atoms then move, by 2.9 amu^½ Å in mass-weighted distance, and give 0.42 eV to phonons. By the forces that set off that motion, the phonons' mean energy is 41 meV. Any error in HSE06's gap passes into these energies. This isn't the light of a transition within Pd's own d or f shells, which wasn't calculated. In our tests of an earlier version of this method in GaN, emission peaks were 0.15 to 0.9 eV too low, or 4 to 26% of its gap. In r²SCAN a larger supercell with four k-points makes the relaxation energy 60% lower. If the defect's level is nearly degenerate, those four can hide a real Jahn–Teller distortion, and that cell's value may itself be too low. Neither cell's value is known to be right. This capture's own is the first cell's, so it and the distance, Huang–Rhys factor, barrier and emission that go with it can't be trusted. The zero-phonon line doesn't depend on it.", "Where Pd has a partly filled d or f shell, its levels are less sure, since r²SCAN misplaces such a shell. No run was made at a negative charge, since the search stops where PBEsol shows no level of the defect's own for more electrons, so such a state isn't ruled out.", "These numbers aren't settled, and are only for information. With the Fermi level at the valence-band top, the formation energy came out at 9.69 eV at a charge of +4 and 7.25 eV at +3.", "At a charge of +2, where it isn't stable, the last carriers may be the band's own, which only so small a cell holds near the defect. The size correction reaches 1.5 eV in the first supercell, so the energy at a charge of +2 is less sure. The level (+1/0) lies inside r²SCAN's own valence band, and would leave the gap if it moved with that edge to HSE06's.", "The chemical potentials rest on energies at 0 K in r²SCAN, by our DFT code, of the elements, the host and any competing phases, each relaxed within its symmetry and searched for lower magnetic states in small cells. Those phases were picked from lists of known and predicted crystals by earlier calculations and learned potentials' estimates, so one may have been missed. Unmeasured cells that seem to be only the host with a little of the guest weren't counted."], "on HSE06": ["Our DFT code then relaxed the perfect cell and five of the defect's structures in HSE06, on the same lattice. The perfect cell's atoms hardly moved. The valence-band top is the perfect cell's highest level, moved by HSE06's step from its k-point to the true top, and the gap of 2.0 eV is HSE06's by our DFT code.", "At each structure's end our DFT code searched for a lower electronic state, with the net spin free. The atoms were held in that search, so it can miss a state that is lower only once they have moved. At a charge of +4 it found a state 0.17 eV lower, with a net moment of 0.0 μB, which isn't counted, since a carrier is in a band or a wide orbital there, which gains too much by exchange with itself in so small a cell.", "With r²SCAN, VASP also relaxed the states that are stable or nearly so in a larger supercell, of 128 atoms whose images lie 12.8 Å apart, and corrected them likewise. That changed their energies by +0.18 eV at +2, −0.06 eV at +1 and −0.11 eV at 0. In that cell they and the perfect crystal were last relaxed with four k-points in place of one, which by itself changed their energies by up to 0.19 eV. HSE06 wasn't run in that cell, and its energies at those charges are given the same changes. Any other charge takes the change of the nearest one that was repeated.", "As the Fermi level rises through the gap, the defect's charge goes from +1 to 0. (+1/0) lies 0.17 eV above the valence-band top and 1.79 eV below the conduction-band bottom. No negative state was found to be stable in the gap.", "Counting from the valence-band top, the study from r²SCAN's energies, in the same gap, has (+1/0) at 0.37 eV.", "At a charge of +1, with one unpaired electron and 43% of the atoms' spin on one Pd, one P and one B, it has 4 B at 1.99 to 2.34 Å and 3 P at 2.17 to 2.40 Å. At a charge of 0, it has 4 B at 2.05 to 2.19 Å and 5 P at 2.24 to 2.42 Å.", "The defect's own relaxation in HSE06 gained 0.01 eV at +4, 0.01 eV at +3, 0.02 eV at +2, 0.01 eV at +1 and 0.00 eV at 0.", "At a charge of +1 the defect can capture an electron from the conduction-band bottom, which frees 1.79 eV. The atoms then move, by 3.0 amu^½ Å in mass-weighted distance, and give 0.46 eV to phonons. By the forces that set off that motion, the phonons' mean energy is 38 meV. Any error in HSE06's gap passes into these energies. This isn't the light of a transition within Pd's own d or f shells, which wasn't calculated. This hybrid's light, as it's calculated here, wasn't checked against measurement. In r²SCAN a larger supercell with four k-points makes the relaxation energy 60% lower. If the defect's level is nearly degenerate, those four can hide a real Jahn–Teller distortion, and that cell's value may itself be too low. Neither cell's value is known to be right. This capture's own is the first cell's, so it and the distance, Huang–Rhys factor, barrier and emission that go with it can't be trusted. The zero-phonon line doesn't depend on it.", "Where Pd has a partly filled d or f shell, its levels are less sure, since its starting structures and spins come from semilocal functionals, and a hybrid too can misplace such a shell. No run was made at a negative charge, since the search stops where PBEsol shows no level of the defect's own for more electrons, so such a state isn't ruled out."], "on DD-RSH-CAM": ["Our DFT code then relaxed the perfect cell and five of the defect's structures in DD-RSH-CAM, on the same lattice. The perfect cell's atoms hardly moved. The valence-band top is the perfect cell's highest level, moved by DD-RSH-CAM's step from its k-point to the true top, and the gap of 2.0 eV is DD-RSH-CAM's by our DFT code. DD-RSH-CAM's share of exact exchange falls from 100% at short range to 11% at long range, which is the inverse of the crystal's electronic permittivity, and is half way between at 0.3 Å.", "At each structure's end our DFT code searched for a lower electronic state, with the net spin free. The atoms were held in that search, so it can miss a state that is lower only once they have moved. At a charge of +4 it found a state 0.17 eV lower, with a net moment of 0.0 μB, which isn't counted, since a carrier is in a band or a wide orbital there, which gains too much by exchange with itself in so small a cell.", "With r²SCAN, VASP also relaxed the states that are stable or nearly so in a larger supercell, of 128 atoms whose images lie 12.8 Å apart, and corrected them likewise. That changed their energies by +0.18 eV at +2, −0.06 eV at +1 and −0.11 eV at 0. In that cell they and the perfect crystal were last relaxed with four k-points in place of one, which by itself changed their energies by up to 0.19 eV. DD-RSH-CAM wasn't run in that cell, and its energies at those charges are given the same changes. Any other charge takes the change of the nearest one that was repeated.", "As the Fermi level rises through the gap, the defect's charge goes from +1 to 0. (+1/0) lies 0.20 eV above the valence-band top and 1.75 eV below the conduction-band bottom. No negative state was found to be stable in the gap.", "Counting from the valence-band top, the study from r²SCAN's energies, in HSE06's gap of 2.0 eV, has (+1/0) at 0.37 eV.", "At a charge of +1, with one unpaired electron and 42% of the atoms' spin on one Pd, one P and one B, it has 4 B at 1.99 to 2.34 Å and 3 P at 2.17 to 2.40 Å. At a charge of 0, it has 4 B at 2.05 to 2.19 Å and 5 P at 2.25 to 2.42 Å.", "The defect's own relaxation in DD-RSH-CAM gained 0.01 eV at +4, 0.01 eV at +3, 0.02 eV at +2, 0.01 eV at +1 and 0.01 eV at 0.", "At a charge of +1 the defect can capture an electron from the conduction-band bottom, which frees 1.75 eV. The atoms then move, by 3.1 amu^½ Å in mass-weighted distance, and give 0.47 eV to phonons. By the forces that set off that motion, the phonons' mean energy is 38 meV. Any error in DD-RSH-CAM's gap passes into these energies. This isn't the light of a transition within Pd's own d or f shells, which wasn't calculated. This hybrid's light, as it's calculated here, wasn't checked against measurement. In r²SCAN a larger supercell with four k-points makes the relaxation energy 60% lower. If the defect's level is nearly degenerate, those four can hide a real Jahn–Teller distortion, and that cell's value may itself be too low. Neither cell's value is known to be right. This capture's own is the first cell's, so it and the distance, Huang–Rhys factor, barrier and emission that go with it can't be trusted. The zero-phonon line doesn't depend on it.", "Where Pd has a partly filled d or f shell, its levels are less sure, since its starting structures and spins come from semilocal functionals, and a hybrid too can misplace such a shell. No run was made at a negative charge, since the search stops where PBEsol shows no level of the defect's own for more electrons, so such a state isn't ruled out."]}, "run_times": ["HSE06 single point, with a search for lower states, in our DFT code, 2 runs (54 to 55 atoms): 42 to 62 s each on 8 vCPUs (Intel Xeon).", "HSE06 relaxation, with a search for lower states, in our DFT code, 7 runs (54 to 55 atoms): 27 to 241 s each on 8 vCPUs (AMD EPYC, Intel Xeon).", "HSE06 band edges of the host in our DFT code (2 atoms): 5 s on 16 vCPUs (AMD EPYC).", "DD-RSH-CAM single point, with a search for lower states, in our DFT code, 2 runs (54 to 55 atoms): 61 to 73 s each on 8 vCPUs (AMD EPYC, Intel Xeon).", "DD-RSH-CAM relaxation, with a search for lower states, in our DFT code, 7 runs (54 to 55 atoms): 44 to 446 s each on 8 vCPUs (AMD EPYC, Intel Xeon).", "DD-RSH-CAM band edges of the host in our DFT code (2 atoms): 6 s on 16 vCPUs (AMD EPYC).", "HSE06 single point of a reference in our DFT code (1 atoms): 12 s on 8 vCPUs (AMD EPYC).", "r²SCAN single point, with a search for lower states, in our DFT code, 3 runs (54 to 55 atoms): 25 to 45 s each on 8 vCPUs (AMD EPYC, Intel Xeon).", "r²SCAN single point of a reference in our DFT code (1 atoms): 3 s on 8 vCPUs (AMD EPYC).", "G₀W₀ of the host in our DFT code (2 atoms): 19 s on 16 vCPUs (Intel Xeon).", "G₀W₀ of a doped supercell in our DFT code (55 atoms): 33 s on 16 vCPUs (Intel Xeon)."]}